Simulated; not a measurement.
{"formula": "Ti10Nb4Ga", "space_group": "C2/m", "property": "Bader charges", "method": {"name": "r²SCAN, with Bader's analysis of the density", "program": "our DFT code", "known_error": "In our tests on over 100 crystals, our DFT code's and VASP's mean charges of an element differed by 0.01 e in the median, and by about 0.3 e at most, in perchlorates, where our DFT code's match a calculation with all the electrons."}, "notes": ["Sites are numbered by element in the order of the structure's list, and are given only where an element's atoms differ by 0.05 e or more.", "A Bader charge is not an oxidation state: in a salt it's usually smaller, and in an alloy it also counts how the atoms share the space.", "Our own script averages the atoms' charges, and gives any maximum of the density on a bond between two like atoms of a non-metal or metalloid to those atoms.", "Electrons between the atoms, as in an electride, count as an atom's unless the density has a maximum there.", "The remaining notes are on the crystal's structure and ground state.", "r²SCAN can give a metal moments that are too large, or that the real one lacks, and can choose the wrong order."], "structure": {"cell": {"a": 13.857, "b": 4.598, "c": 8.525, "beta": 105.55}, "sites": [["Ti", "4i", 0.0704, 0, 0.3994], ["Ti", "4i", 0.1326, 0, 0.7959], ["Ti", "4i", 0.2702, 0, 0.6063], ["Ti", "4i", 0.3311, 0, 0.995], ["Ti", "4i", 0.469, 0, 0.7988], ["Nb", "4i", 0.2058, 0, 0.2004], ["Nb", "4i", 0.4026, 0, 0.4051], ["Ga", "2a", 0, 0, 0]], "relaxed_in": "r²SCAN", "starting_structure": "a calculated one from the Alexandria database"}, "values": {"mean_charges_e": {"Ti": 0.59, "Nb": -1.09, "Ga": -1.53}, "charges_of_unlike_sites_e": {"Ti1": 0.54, "Ti2": 0.67, "Ti3": 0.63, "Ti4": 0.51, "Ti5": 0.59, "Nb1": -1.03, "Nb2": -1.16}, "mean_basin_volumes_Å3": {"Ti": 14.1, "Nb": 24.1, "Ga": 23.8}}, "ground_state": {"method": "r²SCAN", "program": "our DFT code", "energy_above_hull_meV_per_atom": 68, "magnetic_order": "antiferromagnetic"}, "notes_on_the_results": {"notes": ["The remaining notes are on the crystal's structure and ground state.", "The crystal's relaxation began in space group P-1 with 15 atoms in the primitive cell, and ended within 0.03 Å of the higher symmetry of space group C2/m."]}, "run_times": {"this_property": ["Our DFT code, r²SCAN single point with Bader charges (30 atoms, 198 k-points, spin-polarised): 9.5 min on 16 vCPUs (Intel Xeon)."]}}